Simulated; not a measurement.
{"formula": "Sc3Ni8Ag", "space_group": "R3m", "property": "magnetocrystalline anisotropy and orbital moments", "method": {"name": "r²SCAN with spin–orbit coupling, in the projected form, by second variation, summed by tetrahedra, without the spins' canting", "program": "dft", "known_error": "On 20 ferromagnetic metals in our tests, given their measured structures and orders, it had the measured easy direction for 16 and the anisotropy constant within a factor of two for 10, but another order can reverse its sign. r²SCAN has no unique form for spins that can tilt. On 60 random magnets with small cells, in the DFT code but with smearing, older PAW data and coarser k-meshes, the spin–orbit part in its multicollinear form, which we trust less, differed from the projected form's by a median of 21%, and had the other sign for 6."}, "notes": ["The anisotropy is for 0 K, and includes the dipolar energy. We haven't tested the orbital moments against measurements.", "An element's sites are numbered as they come in the structure."], "caution": "Some of these results are doubtful; see the notes after them.", "values": {"anisotropy_constant_MJ_per_m3": -0.0008, "anisotropy_energy_meV_per_magnetic_atom": -0.0001, "easy_plane_at_right_angles_to": "c", "direction_is_clear_of_the_k_point_error": false, "spin_magnetisation_T": 0.07, "orbital_moments_μB": {"spins along c": {"Ni1": 0.013, "Ni2": 0.013, "Ni3": 0.01, "Ni4": 0.012}, "spins along a": {"Ni1": 0.014, "Ni2": 0.011, "Ni3": 0.011, "Ni4": 0.012}}}, "structure": {"cell": {"a": 4.811, "c": 23.639}, "sites": [["Sc", "3a", 0, 0, 0], ["Sc", "3a", 0, 0, 0.1294], ["Sc", "3a", 0, 0, 0.5126], ["Ni", "3a", 0, 0, 0.3183], ["Ni", "3a", 0, 0, 0.818], ["Ni", "9b", 0.1665, 0.8335, 0.4024], ["Ni", "9b", 0.1683, 0.8317, 0.9006], ["Ag", "3a", 0, 0, 0.6329]], "relaxed_in": "r²SCAN", "starting_structure": "a calculated one from the Open Quantum Materials Database"}, "ground_state": {"method": "r²SCAN", "program": "dft", "energy_above_hull_meV_per_atom": 0, "magnetic_order": "ferromagnetic", "kind_of_order_is_decided_in_this_method": false}, "notes_on_the_results": {"notes": ["Spin–orbit coupling is added to the collinear state by second variation. In r²SCAN the spin moments within atomic spheres are Sc1 −0.06, Sc2 −0.05, Sc3 −0.06, Ni1 0.19, Ni2 0.21, Ni3 0.16, Ni4 0.19 μB.", "The spins come out lying in the plane at right angles to c. Along c they cost 0.0001 meV per magnetic atom more, so K = −0.0008 MJ/m³, to within about 0.0212 from the k-points and how they are summed. K is too near its error, so which direction is easier isn't settled.", "In meV per magnetic atom, the energy along a less that along c is made of −0.0003 from spin–orbit coupling in second variation with smearing, +0.0001 from removing the smearing and +0.0000 from the dipolar fields between the atoms (without a sample's shape). Half the change in each element's spin–orbit energy is Sc +0.0000, Ni −0.0002, Ag +0.0000. That splits what two elements cause together equally between them, and would add up to the first part if second order were exact. The shares leave out what removing the smearing adds, so they are at best a rough guide to which element causes the anisotropy.", "Orbital moments are means over a site's atoms, projected on orthogonalised (Löwdin) atomic orbitals, in second variation, and positive where parallel to the atom's spin.", "The anisotropy field 2|K|/M would be 0.0277 T, but no field, magnetic hardness or energy product is given as a value, since K's sign isn't settled.", "The dipolar part is summed over the spin density of the run without spin–orbit coupling. It leaves out each atom's field on itself, taking an atom to be all the points that lie nearest to it.", "In its projected form, r²SCAN sees the spin density only along the direction that is being tested, so a tilt of the spins away from that direction has no exchange field. Symmetry lets the spins cant when they lie along some of these directions. The projected form leaves out the energy of that canting, which can exceed the whole anisotropy, and reverse its sign.", "The moments in this calculation differ from the ground state's by up to 0.12 μB, so it may be in another electronic state, with another anisotropy.", "The finest k-mesh has 2,048 points. The directions' energies are summed on it by tetrahedra, which have no smearing but converge more slowly with the k-mesh. The density, the spin and orbital moments and the elements' shares have a Gaussian smearing of 0.1 eV. The PAW data and the cutoff, of 528 eV, are the defaults of the DFT code.", "The remaining notes are on the crystal's structure and ground state.", "DFT often gives a metal weak moments that the real one lacks, so this one's may not be real."]}, "run_times": {"this_property": ["r²SCAN single point (12 atoms, 256 k-points, spin-polarised): 49 s on 4 vCPUs (Intel Xeon).", "NumPy and SciPy, dipolar sum over the spin density: 7 s on 4 vCPUs (Intel Xeon).", "r²SCAN single point with force-theorem magnetic anisotropy, continued from the converged state (12 atoms, 256 k-points, 2,048-point k-mesh for the non-self-consistent bands, spin-polarised): 7.3 min on 4 vCPUs (Intel Xeon).", "Together these used 33 vCPU-minutes."]}}